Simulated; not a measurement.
{"formula": "Sb11S18", "space_group": "P1", "property": "electric field gradients and quadrupole couplings", "method": {"name": "r²SCAN+rVV10", "program": "dft", "known_error": "In our tests on 74 crystals, 83 quadrupole couplings of various elements lay typically 10% from the measured ones, and within 25% four times in five, though small ones can be far off."}, "notes": ["The gradients are for atoms at rest. Vzz is the tensor's principal value of largest size. A coupling is the size of eQVzz/h, for the isotope's tabulated quadrupole moment Q (Stone, IAEA, INDC(NDS)-0833, 2021). A site's number counts its element's sites in the structure's order.", "Spin–orbit coupling is left out, which can move the gradients at and beside Sb. In our tests it moved some heavy elements' by next to nothing, and Bi's in Bi₂Se₃ by over half."], "caution": "Some of these results are doubtful; see the notes after them.", "structure": {"cell": {"a": 6.642, "b": 7.938, "c": 15.175, "alpha": 75.82, "beta": 80.99, "gamma": 72.3}, "sites": [["Sb", "1a", 0, 0, 0], ["Sb", "1a", 0.0157, 0.518, -0.0094], ["Sb", "1a", 0.2583, 0.2146, 0.4575], ["Sb", "1a", 0.2157, 0.7349, 0.4502], ["Sb", "1a", 0.3163, 0.3892, 0.6568], ["Sb", "1a", 0.246, 0.9301, 0.688], ["Sb", "1a", 0.4369, 0.5812, 0.1463], ["Sb", "1a", 0.4436, 0.1043, 0.1249], ["Sb", "1a", 0.6301, 0.4163, 0.868], ["Sb", "1a", 0.8664, 0.1627, 0.2769], ["Sb", "1a", 0.8791, 0.6877, 0.2615], ["S", "1a", 0.04, 0.2455, 0.6084], ["S", "1a", 0.1744, 0.4006, 0.1947], ["S", "1a", 0.1759, 0.8568, 0.2107], ["S", "1a", 0.262, 0.717, 0.9505], ["S", "1a", 0.2864, 0.2264, 0.9646], ["S", "1a", 0.5019, 0.3851, 0.5109], ["S", "1a", 0.4652, 0.9093, 0.5419], ["S", "1a", 0.4452, 0.0974, 0.752], ["S", "1a", 0.556, 0.5318, 0.7053], ["S", "1a", 0.5953, 0.4648, 0.3002], ["S", "1a", 0.6, 0.9885, 0.3005], ["S", "1a", 0.7037, 0.8337, 0.0649], ["S", "1a", 0.7087, 0.2893, 0.0777], ["S", "1a", 0.8984, 0.5922, 0.8351], ["S", "1a", 0.8748, 0.1189, 0.848], ["S", "1a", 0.9403, 0.0603, 0.4413], ["S", "1a", 0.9467, 0.5847, 0.424], ["S", "1a", 1.0464, 0.6809, 0.6116]], "relaxed_in": "r²SCAN+rVV10", "starting_structure": "a calculated one from the Materials Project"}, "values": {"sites": {"Sb1": {"Vzz_1e21_V_per_m2": -15.0, "asymmetry": 0.27, "Vzz_axis": "at 15° to its shortest bond (to S)", "isotope": "121Sb", "quadrupole_coupling_size_MHz": 197, "highest_NQR_line_MHz": 58.3}, "Sb2": {"Vzz_1e21_V_per_m2": -16.5, "asymmetry": 0.28, "Vzz_axis": "at 47° to its shortest bond (to S)", "isotope": "121Sb", "quadrupole_coupling_size_MHz": 217, "highest_NQR_line_MHz": 64.1}, "Sb3": {"Vzz_1e21_V_per_m2": -18.6, "asymmetry": 0.32, "Vzz_axis": "at 42° to its shortest bond (to S)", "isotope": "121Sb", "quadrupole_coupling_size_MHz": 244, "highest_NQR_line_MHz": 71.9}, "Sb4": {"Vzz_1e21_V_per_m2": -17.9, "asymmetry": 0.09, "Vzz_axis": "at 30° to its shortest bond (to S)", "isotope": "121Sb", "quadrupole_coupling_size_MHz": 235, "highest_NQR_line_MHz": 70.4}, "Sb5": {"Vzz_1e21_V_per_m2": 10.8, "asymmetry": 0.6, "Vzz_axis": "at 81° to its shortest bond (to S)", "isotope": "121Sb", "quadrupole_coupling_size_MHz": 141, "highest_NQR_line_MHz": 39.9}, "Sb6": {"Vzz_1e21_V_per_m2": -24.3, "asymmetry": 0.23, "Vzz_axis": "at 36° to its shortest bond (to S)", "isotope": "121Sb", "quadrupole_coupling_size_MHz": 319, "highest_NQR_line_MHz": 94.8}, "Sb7": {"Vzz_1e21_V_per_m2": -10.6, "asymmetry": 0.0, "Vzz_axis": "at 28° to its shortest bond (to S)", "isotope": "121Sb", "quadrupole_coupling_size_MHz": 139, "highest_NQR_line_MHz": 41.7}, "Sb8": {"Vzz_1e21_V_per_m2": -7.73, "asymmetry": 0.48, "Vzz_axis": "at 38° to its shortest bond (to S)", "isotope": "121Sb", "quadrupole_coupling_size_MHz": 102, "highest_NQR_line_MHz": 29.2}, "Sb9": {"Vzz_1e21_V_per_m2": -15.0, "asymmetry": 0.05, "Vzz_axis": "at 54° to its shortest bond (to S)", "isotope": "121Sb", "quadrupole_coupling_size_MHz": 197, "highest_NQR_line_MHz": 59.1}, "Sb10": {"Vzz_1e21_V_per_m2": -14.8, "asymmetry": 0.33, "Vzz_axis": "at 49° to its shortest bond (to S)", "isotope": "121Sb", "quadrupole_coupling_size_MHz": 194, "highest_NQR_line_MHz": 57.1}, "Sb11": {"Vzz_1e21_V_per_m2": -15.7, "asymmetry": 0.06, "Vzz_axis": "at 13° to its shortest bond (to S)", "isotope": "121Sb", "quadrupole_coupling_size_MHz": 207, "highest_NQR_line_MHz": 61.9}, "S1": {"Vzz_1e21_V_per_m2": -7.87, "asymmetry": 0.24, "isotope": "33S", "quadrupole_coupling_size_MHz": 13.2, "highest_NQR_line_MHz": 6.67}, "S2": {"Vzz_1e21_V_per_m2": -11.7, "asymmetry": 0.4, "isotope": "33S", "quadrupole_coupling_size_MHz": 19.7, "highest_NQR_line_MHz": 10.1}, "S3": {"Vzz_1e21_V_per_m2": -10.9, "asymmetry": 0.02, "isotope": "33S", "quadrupole_coupling_size_MHz": 18.3, "highest_NQR_line_MHz": 9.15}, "S4": {"Vzz_1e21_V_per_m2": -11.2, "asymmetry": 0.47, "isotope": "33S", "quadrupole_coupling_size_MHz": 18.8, "highest_NQR_line_MHz": 9.75}, "S5": {"Vzz_1e21_V_per_m2": 4.83, "asymmetry": 0.42, "isotope": "33S", "quadrupole_coupling_size_MHz": 8.1, "highest_NQR_line_MHz": 4.17}, "S6": {"Vzz_1e21_V_per_m2": 13.2, "asymmetry": 0.28, "isotope": "33S", "quadrupole_coupling_size_MHz": 22.1, "highest_NQR_line_MHz": 11.2}, "S7": {"Vzz_1e21_V_per_m2": -10.6, "asymmetry": 0.78, "isotope": "33S", "quadrupole_coupling_size_MHz": 17.8, "highest_NQR_line_MHz": 9.76}, "S8": {"Vzz_1e21_V_per_m2": 18.9, "asymmetry": 0.86, "isotope": "33S", "quadrupole_coupling_size_MHz": 31.8, "highest_NQR_line_MHz": 17.7}, "S9": {"Vzz_1e21_V_per_m2": -13.8, "asymmetry": 0.67, "isotope": "33S", "quadrupole_coupling_size_MHz": 23.2, "highest_NQR_line_MHz": 12.4}, "S10": {"Vzz_1e21_V_per_m2": -5.97, "asymmetry": 0.86, "isotope": "33S", "quadrupole_coupling_size_MHz": 10.0, "highest_NQR_line_MHz": 5.59}, "S11": {"Vzz_1e21_V_per_m2": -7.63, "asymmetry": 0.8, "isotope": "33S", "quadrupole_coupling_size_MHz": 12.8, "highest_NQR_line_MHz": 7.05}, "S12": {"Vzz_1e21_V_per_m2": -11.7, "asymmetry": 0.09, "isotope": "33S", "quadrupole_coupling_size_MHz": 19.6, "highest_NQR_line_MHz": 9.8}, "S13": {"Vzz_1e21_V_per_m2": -9.5, "asymmetry": 0.49, "isotope": "33S", "quadrupole_coupling_size_MHz": 15.9, "highest_NQR_line_MHz": 8.28}, "S14": {"Vzz_1e21_V_per_m2": -15.0, "asymmetry": 0.28, "isotope": "33S", "quadrupole_coupling_size_MHz": 25.1, "highest_NQR_line_MHz": 12.7}, "S15": {"Vzz_1e21_V_per_m2": -16.3, "asymmetry": 0.33, "isotope": "33S", "quadrupole_coupling_size_MHz": 27.3, "highest_NQR_line_MHz": 13.9}, "S16": {"Vzz_1e21_V_per_m2": 8.02, "asymmetry": 0.79, "isotope": "33S", "quadrupole_coupling_size_MHz": 13.5, "highest_NQR_line_MHz": 7.39}, "S17": {"Vzz_1e21_V_per_m2": -10.2, "asymmetry": 0.79, "isotope": "33S", "quadrupole_coupling_size_MHz": 17.1, "highest_NQR_line_MHz": 9.41}, "S18": {"Vzz_1e21_V_per_m2": -18.3, "asymmetry": 0.7, "isotope": "33S", "quadrupole_coupling_size_MHz": 30.6, "highest_NQR_line_MHz": 16.5}}}, "ground_state": {"method": "r²SCAN+rVV10", "program": "dft", "energy_above_hull_meV_per_atom": 84, "magnetic_order": "none"}, "notes_on_the_results": {"notes": ["By Löwdin's projections, Sb3's p orbital along the axis of Vzz holds 0.89 electrons, and the two across it 0.74 each on average; Sb4's p orbital along the axis of Vzz holds 0.87 electrons, and the two across it 0.74 each on average; Sb6's p orbital along the axis of Vzz holds 0.94 electrons, and the two across it 0.72 each on average. These counts move charge from anions to cations, so they compare only between sites with like neighbours, and to about 0.03 electron. In our tests such counts followed large changes of a gradient, but not always those of about 10%.", "At S1, S2, S3, S4, S5, S6, S7, S8, S9, S10, S11, S12, S13, S14, S15, S16, S17 and S18, a coarser mesh of k-points may change the gradient by up to a quarter, or by 0.04 × 10²¹ V/m² where it is small.", "Where the asymmetry is near 1, Vzz's sign and axis say little.", "The remaining notes are on the crystal's structure and ground state.", "The crystal's relaxation moved far from the starting structure.", "The ground state's Fermi level lies about 0.8 eV below a gap of about 0.5 eV, with 3 holes between them for every 29 atoms."]}, "run_times": {"this_property": ["r²SCAN+rVV10 single point with electric field gradients, 2 runs (29 atoms): 63 s (80 k-points) and 99 s (144 k-points) on 16 vCPUs (AMD EPYC).", "r²SCAN+rVV10 single point (29 atoms, 144 k-points): 2.4 min on 16 vCPUs (AMD EPYC).", "Together these used 81 vCPU-minutes."]}}